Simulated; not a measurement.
{"formula": "AgIrF7", "space_group": "Pnma", "property": "Mössbauer parameters", "of": {"nucleus": "193Ir"}, "method": {"name": "r²SCAN", "program": "dft", "known_error": "These runs use the DFT code's usual PAW data, as the ground state did."}, "notes": ["The hyperfine field rests on the calculated magnetic order, leaves out its orbital and dipolar parts, which can be as large, and isn't given as a value. It has hardly been tested at this nucleus, and may be several times off.", "Spin–orbit coupling is left out, which can move the gradients at and beside Ir. In our tests it moved some heavy elements' by next to nothing, and Bi's in Bi₂Se₃ by over half.", "The gradients are those of the magnetic state, whose order, uneven filling of the orbitals or slight distortion can give a site a gradient or an asymmetry that the structure's symmetry forbids.", "The gradient at Ir depends on how its open d shell is filled, which spin–orbit coupling, left out here, can change. In our tests on four salts of Fe with nearly degenerate d orbitals, the splittings were mostly 1.6 to 3 times too large.", "The remaining notes are on the crystal's structure and ground state.", "The magnetic orders were compared without spin–orbit coupling, which is strong on Ir, and can change which is lowest.", "r²SCAN can choose the wrong magnetic order, or give one to a crystal that really has none."], "caution": "The crystal's structure or ground state is in some doubt; see the notes after the results.", "structure": {"cell": {"a": 7.891, "b": 7.078, "c": 10.388}, "sites": [["Ag", "4c", 0.1497, 0.25, 0.245], ["Ir", "4c", 0.3057, 0.25, 0.5587], ["F", "4c", 0.0209, 0.25, 0.0154], ["F", "4c", 0.0945, 0.25, 0.6317], ["F", "4c", 0.4012, 0.25, 0.2039], ["F", "8d", 0.119, 0.5657, 0.1793], ["F", "8d", 0.2352, 0.0674, 0.4365]], "relaxed_in": "r²SCAN", "starting_structure": "a calculated one from the Open Quantum Materials Database"}, "values": {"sites": {"Ir": {"isomer_shift_mm_per_s": -0.24, "quadrupole_splitting_mm_per_s": 4.2, "Vzz_1e21_V_per_m2": 27.2, "asymmetry": 0.02, "Vzz_axis": "towards a neighbouring F", "contact_hyperfine_field_T": null}}}, "ground_state": {"method": "r²SCAN", "program": "dft", "energy_above_hull_meV_per_atom": 7, "magnetic_order": "antiferromagnetic"}, "notes_on_the_results": {"notes": ["The parameters are for atoms at rest. Velocities are for the γ ray of 73 keV. The splitting has the sign of eQVzz, for the ground level's tabulated quadrupole moment Q of +751 mb (Stone, IAEA, INDC(NDS)-0833, 2021).", "At Ir the calculation gives a contact hyperfine field of size 86.4 T.", "By Löwdin's projections in the DFT code, Ir's d orbitals hold 6.35 electrons, and dxy + dx²−y² − (dxz + dyz)/2 − dz² is +0.48, with z along the axis of Vzz. These counts move charge from anions to cations, so they compare only between sites with like neighbours, and to about 0.03 electron. A positive imbalance makes Vzz more positive, but uneven p orbitals, which aren't counted, often outweigh it.", "The isomer shift is against Ir metal, from the density at the nucleus by a straight line that is fitted to the measured shifts of 7 sites. So few sites make the known error itself unsure, and five of them are complex ions, which we calculated in salts of our own choice.", "The remaining notes are on the crystal's structure and ground state.", "The crystal's relaxation moved far from the starting structure.", "The ground state's band edges weren't searched for again with spin–orbit coupling, so its gap with that may be too wide.", "Without a U, the gap in r²SCAN of a compound with moments on an open d shell can be several times too narrow."]}, "run_times": {"this_property": ["r²SCAN single point with electric field gradients (36 atoms, 72 k-points, spin-polarised): 80 s on 16 vCPUs (Intel Xeon).", "r²SCAN single point (36 atoms, 72 k-points, spin-polarised): 3.0 min on 16 vCPUs (Intel Xeon).", "Together these used 69 vCPU-minutes."]}}